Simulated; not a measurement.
{"formula": "NbPd6Zn", "space_group": "P4/mmm", "property": "electric field gradients and quadrupole couplings", "method": {"name": "r²SCAN", "program": "dft", "known_error": "In our tests on 74 crystals, 83 quadrupole couplings of various elements lay typically 10% from the measured ones, and within 25% four times in five, though small ones can be far off."}, "caution": "Some of these results are doubtful; see the notes after them.", "structure": {"cell": {"a": 3.926, "c": 7.736}, "sites": [["Nb", "1a", 0, 0, 0], ["Pd", "1c", 0.5, 0.5, 0], ["Pd", "1d", 0.5, 0.5, 0.5], ["Pd", "4i", 0, 0.5, 0.2479], ["Zn", "1b", 0, 0, 0.5]], "relaxed_in": "r²SCAN", "starting_structure": "a calculated one from the Alexandria database"}, "values": {"sites": null}, "ground_state": {"method": "r²SCAN", "program": "dft", "energy_above_hull_meV_per_atom": 0, "magnetic_order": "none"}, "notes_on_the_results": {"notes": ["The gradients are for atoms at rest. Vzz is the tensor's principal value of largest size, in 10²¹ V/m², and η its asymmetry. C_Q is the size of eQVzz/h, for ⁹³Nb, which has spin 9/2 and Q = −320 mb (Stone, IAEA, INDC(NDS)-0833, 2021). A site's number counts its element's sites in the structure's order. None is given as a value, since a gradient at Nb didn't settle.", "The gradient at Nb didn't settle, since its Vzz of about −0.24 changes by 0.10 on a coarser mesh of k-points.", "Vzz at other sites: Pd1 −10.1, Pd2 −3.62, Pd3 −7.54, Zn +0.80.", "At another element's site that isn't called unsure, a coarser mesh of k-points may change the gradient by up to a quarter, or by 0.04 × 10²¹ V/m² where it is small."]}, "run_times": {"this_property": ["r²SCAN single point with electric field gradients (8 atoms, 3,150 k-points): 15 s on 16 vCPUs (AMD EPYC).", "r²SCAN single point with electric field gradients (8 atoms, 1,536 k-points): 27 s on 4 vCPUs (AMD EPYC).", "Together these used 5.8 vCPU-minutes."]}}